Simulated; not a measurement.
{"formula": "SrCl2", "space_group": "Fm-3m", "property": "relaxed structure and ground state", "method": {"name": "vdW-DF2", "program": "VASP 6.6.1", "in_general": "The crystal is relaxed with density functional theory in VASP, a plane-wave PAW code, using vdW-DF2, a nonlocal van der Waals functional, with spin. DFT starts from a learned potential's guess (PET-MAD or PET-OMat) where that lies near the starting structure, and from the starting structure too where the guess goes far. A few collinear magnetic orders are tried wherever a moment survives, and the relaxation keeps the starting symmetry unless such an order lowers it. All this is at 0 K, for perfectly ordered crystals, without zero-point energy, spin–orbit coupling or a Hubbard U. VASP gives the energies, forces and stresses, and our own optimiser moves the atoms and the cell, with the stress corrected for the finite cutoff."}, "structure": {"cell": {"a": 7.114}, "sites": [["Sr", "4a", 0, 0, 0], ["Cl", "8c", 0.25, 0.25, 0.25]], "relaxed_in": "vdW-DF2", "starting_structure": "a measured one from the Crystallography Open Database", "before_relaxation": {"space_group": "Fm-3m", "cell": {"a": 6.971}, "sites": [["Sr", "4a", 0, 0, 0], ["Cl", "8c", 0.25, 0.25, 0.25]]}}, "values": {"volume_Å3_per_atom": 30.0, "density_g_per_cm3": 2.92, "formation_energy_eV_per_atom": -2.86, "band_gap_eV": 4.81, "least_direct_gap_eV": 5.12, "magnetic_order": "none"}, "measured": ["Measured at an unlisted temperature: a = 6.971 Å (Brauer and Müller, Zeitschrift für anorganische und allgemeine Chemie 295, 218, 1958; COD 1541509). The relaxed volume is 6.3% larger."], "notes_on_the_results": {"notes": ["Relaxed SrCl₂: space group Fm-3m, 3 atoms in the primitive cell, 30.00 Å³ per atom, 2.92 g/cm³", "Neighbours: Sr has 8 Cl at 3.08 Å [SrCl₈ cube]. Cl has 4 Sr at 3.08 Å.", "Formation energy: −2.860 eV per atom, from fcc Sr (space group Fm-3m) and Cl₂ molecules.", "Magnetism: no moments survive from a start with parallel spins.", "Band gap (vdW-DF2): 4.81 eV, indirect, from X to Γ. The least direct gap is 5.12 eV, at Γ."]}, "run_times": {"this_calculation": ["VASP, vdW-DF2 single point, 2 runs (3 atoms): 17 s (4×4×4 k-mesh, spin-polarised, light settings) and 19 s (6×6×6 k-mesh) on 16 vCPUs.", "The learned potential PET-OMat, finite-difference Hessian to precondition DFT's relaxation (3 atoms): 6 s on 4 vCPUs (AMD EPYC).", "VASP, vdW-DF2 relaxation (3 atoms, 4×4×4 k-mesh, 3 steps): 34 s on 16 vCPUs (AMD EPYC).", "VASP, vdW-DF2 single point with band energies (3 atoms, 5×5×5 k-mesh, bands at 34 k-points): 22 s on 16 vCPUs (AMD EPYC).", "Together these used 25 vCPU-minutes."]}}